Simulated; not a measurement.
{"formula": "La3Cu4Ga7", "space_group": "C2/m", "property": "relaxed structure and formation energy", "method": {"name": "r²SCAN", "program": "dft", "known_error": "On alloys and other crystals with few anions or none in our tests, it missed measured formation enthalpies by 0.05 eV per atom and volumes by 1.5% on average. Its competing phases and elements may have used any of our builds. Put on one zero, their energies agreed within 0.13 meV per atom in nine of ten, but about one magnetic run in fifty ended in another state."}, "notes": ["A learned potential took the relaxation's first steps, and DFT finished it. No distortion of lower symmetry was looked for, except any that an order of spins or orbitals brings, so the crystal may be unstable against one.", "The hull is built from a list of measured and predicted phases of these elements, in the same method. Most of those were relaxed by a learned potential and then loosely by DFT, which in a few left the potential's cell as it was.", "In our tests the cohesive energies of 22 transition metals missed by 0.4 eV per atom on average, and a compound carries its elements' errors in proportion.", "The states at the Fermi level are averaged over about 0.1 eV.", "A label such as La1 counts that element's sites, in the structure's order.", "The formation energy is relative to double hcp La, fcc Cu and α-Ga.", "Our list of phases has no other structure of this formula, so none was compared."], "values": {"formation_energy_eV_per_atom": -0.482, "energy_above_hull_meV_per_atom": 93, "cohesive_energy_eV_per_atom": 3.86, "band_gap_eV": 0.0, "states_at_fermi_level_per_eV_per_atom": 0.47, "unenhanced_sommerfeld_coefficient_mJ_per_K2_per_mol_of_atoms": 1.1, "density_g_per_cm3": 7.26, "volume_Å3_per_atom": 18.94, "magnetic_order": "none", "dimensions_of_bonding": 3, "is_polar": false, "nearest_neighbours_Å": {"Cu–Cu": 2.49, "Cu–Ga": 2.5, "Ga–Ga": 2.63, "La–Ga": 3.1}, "neighbours": {"La1": "8 Ga (2 at 3.12, 2 at 3.18 and 4 at 3.21 Å), 8 Cu (4 at 3.27 and 4 at 3.48 Å) and 2 La at 3.97 Å", "La2": "11 Ga at 3.10 to 3.75 Å, 5 Cu at 3.16 to 3.35 Å and 1 La at 3.97 Å", "Cu1": "1 Cu at 2.49 Å, 4 Ga (2 at 2.50, 1 at 2.56 and 1 at 2.84 Å) and 5 La (2 at 3.16, 2 at 3.27 and 1 at 3.35 Å)", "Cu2": "1 Cu at 2.49 Å, 7 Ga at 2.55 to 2.99 Å and 4 La (1 at 3.19, 1 at 3.22 and 2 at 3.48 Å)", "Ga1": "4 Ga (2 at 2.75 and 2 at 2.81 Å), 4 Cu at 2.99 Å and 4 La at 3.25 Å [cuboctahedron]", "Ga2": "5 Cu (2 at 2.50, 2 at 2.78 and 1 at 2.84 Å), 1 Ga at 2.75 Å and 4 La (2 at 3.10, 1 at 3.12 and 1 at 3.37 Å)", "Ga3": "4 Ga (2 at 2.63, 1 at 2.70 and 1 at 2.81 Å), 2 Cu at 2.74 Å and 4 La (1 at 3.18, 2 at 3.19 and 1 at 3.55 Å) [1 more Ga at 3.45 Å]", "Ga4": "2 Cu at 2.55 and 2.56 Å, 3 Ga (2 at 2.63 and 1 at 2.70 Å) and 4 La (2 at 3.15 and 2 at 3.21 Å)"}, "lowest_mixture_of_other_formulas": [{"formula": "LaGa2", "space_group": "P6/mmm", "share_of_atoms": 0.52, "formation_energy_eV_per_atom": -0.819, "structure_is_from": "the Materials Project"}, {"formula": "LaCu9Ga4", "space_group": "I4/mcm", "share_of_atoms": 0.429, "formation_energy_eV_per_atom": -0.272, "structure_is_by_analogy": true}, {"formula": "LaCuGa3", "space_group": "I4mm", "share_of_atoms": 0.051, "formation_energy_eV_per_atom": -0.608}], "energy_above_that_mixture_meV_per_atom": 93}, "structure": {"cell": {"a": 15.911, "b": 4.306, "c": 9.62, "beta": 126.44}, "sites": [["La", "2a", 0, 0, 0], ["La", "4i", 0.3099, 0, 0.3215], ["Cu", "4i", 0.342, 0, 0.6985], ["Cu", "4i", 0.4932, 0, 0.2774], ["Ga", "2c", 0, 0, 0.5], ["Ga", "4i", 0.1307, 0, 0.4019], ["Ga", "4i", 0.1389, 0, 0.8628], ["Ga", "4i", 0.3371, 0, 0.9601]], "relaxed_in": "r²SCAN", "before_relaxation": {"source": "a guess, made by putting other elements into another crystal's structure, and relaxing or resizing it with learned potentials", "space_group": "C2/m", "cell": {"a": 15.955, "b": 4.314, "c": 9.584, "beta": 126.52}, "sites": [["La", "2a", 0, 0, 0], ["La", "4i", 0.3079, 0, 0.3196], ["Cu", "4i", 0.3417, 0, 0.6954], ["Cu", "4i", 0.493, 0, 0.2775], ["Ga", "2c", 0, 0, 0.5], ["Ga", "4i", 0.1285, 0, 0.401], ["Ga", "4i", 0.1405, 0, 0.8639], ["Ga", "4i", 0.3393, 0, 0.9619]]}}, "notes_on_the_results": {"notes": ["The relaxed crystal is itself among the listed phases, one built by analogy with a form of Y₃Cu₄Ga₇.", "No lower state came from starting with parallel spins."]}, "run_times": {"relaxation_and_ground_state": ["The learned potential PET-MAD, first guess at the structure, which DFT may not use (14 atoms): 10 s on 4 vCPUs (AMD EPYC).", "r²SCAN single point, 2 runs (14 atoms): 23 s (135 k-points, light settings) and 28 s (40 k-points, spin-polarised) on 4 vCPUs (Intel Xeon).", "r²SCAN single point, 3 runs (14 atoms): from 14 s (135 k-points, spin-polarised, light settings) to 27 s (375 k-points) on 16 vCPUs (Intel Xeon), summing to 62 s.", "r²SCAN relaxation (14 atoms, 135 k-points, 6 steps): 10 s on 16 vCPUs (AMD EPYC).", "r²SCAN single point with band energies (14 atoms, 160 k-points, bands at 241 k-points): 19 s on 16 vCPUs (AMD EPYC).", "Together these used 28 vCPU-minutes."]}}